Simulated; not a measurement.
{"formula": "Ba3MnN3", "space_group": "P6_3/m", "property": "Raman spectrum", "method": {"name": "harmonic modes at Γ, from force constants by displacements in r²SCAN", "program": "The DFT code, with our own scripts for the modes and their symmetries", "known_error": "In our tests on 8 metals, half of 23 measured Raman lines were met within 2.1%, but three were 13 to 15% off."}, "notes": ["Only a few kinds of bond are examined in naming a mode's motion, so it may also stretch others.", "The lines' areas aren't calculated.", "Scattering by magnons is left out.", "The k-points can move a metal's low modes far: in our tests a denser mesh raised one by half in one metal, and made a large imaginary one real in another.", "The remaining notes are on the crystal's structure and ground state.", "r²SCAN can give a metal moments that are too large, or that the real one lacks, and can choose the wrong order."], "caution": "Some of these results are doubtful; see the notes after them.", "structure": {"cell": {"a": 8.192, "c": 5.48}, "sites": [["Ba", "6h", 0.3626, 0.0834, 0.25], ["Mn", "2c", "1/3", "2/3", 0.25], ["N", "6h", 0.1331, 0.6829, 0.25]], "relaxed_in": "r²SCAN", "starting_structure": "a calculated one from the Materials Project"}, "values": {"lines_allowed_by_symmetry": 11, "strongest_line_cm-1": null, "strongest_line_percent_of_area": null, "strongest_line_efficiency_1e-9_per_cm_per_sr": null, "total_efficiency_1e-9_per_cm_per_sr": null, "lines": [{"frequency_cm-1": 71, "symmetry": "E2g", "kinetic_energy_and_motion": "Ba 99%"}, {"frequency_cm-1": 83, "symmetry": "E1g", "kinetic_energy_and_motion": "Ba 96%"}, {"frequency_cm-1": 89, "symmetry": "Ag", "kinetic_energy_and_motion": "Ba 99%"}, {"frequency_cm-1": 98, "symmetry": "E2g", "kinetic_energy_and_motion": "Ba 88%"}, {"frequency_cm-1": 110, "symmetry": "Ag", "kinetic_energy_and_motion": "Ba 100%"}, {"frequency_cm-1": 168, "symmetry": "E2g", "kinetic_energy_and_motion": "Mn 49%, N 39%; shifts MnN₃ groups"}, {"frequency_cm-1": 228, "symmetry": "E1g", "kinetic_energy_and_motion": "N 96%; turns MnN₃ groups"}, {"frequency_cm-1": 231, "symmetry": "Ag", "kinetic_energy_and_motion": "N 99%; turns MnN₃ groups"}, {"frequency_cm-1": 357, "symmetry": "E2g", "kinetic_energy_and_motion": "N 86%; bends MnN₃ groups"}, {"frequency_cm-1": 689, "symmetry": "E2g", "kinetic_energy_and_motion": "N 71%, Mn 29%; stretches Mn–N antisymmetrically"}, {"frequency_cm-1": 737, "symmetry": "Ag", "kinetic_energy_and_motion": "N 100%; stretches Mn–N symmetrically"}], "optical_modes_by_where_symmetry_allows_them": {"Raman": "4Ag + 2E1g + 5E2g", "infrared": "2Au + 4E1u", "neither Raman nor infrared": "3Bg + 4Bu + 2E2u"}}, "ground_state": {"method": "r²SCAN", "program": "dft", "energy_above_hull_meV_per_atom": 0, "magnetic_order": "antiferromagnetic"}, "notes_on_the_results": {"notes": ["In r²SCAN the crystal has no gap, so any laser would be in resonance.", "Its harmonic spectrum, by frozen waves, isn't settled, since shifts of the atoms by about 0.003 Å changed the energy or the moments by more than harmonic forces allow. So its stability isn't known, and the same may have spoilt the numbers here.", "The remaining notes are on the crystal's structure and ground state.", "Without a U, r²SCAN may turn an insulating nitride with moments into a metal: in our tests HSE06 opened a gap of over 0.3 eV in 12 of 40 such metals."]}, "run_times": {"this_property": ["r²SCAN finite-difference Γ-point phonons with their ground state (14 atoms, 324 k-points, spin-polarised): 20 min on 16 vCPUs (AMD EPYC)."]}}